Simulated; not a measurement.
{"formula": "Y3Au4Sn2Si2", "space_group": "Immm", "property": "Mössbauer parameters", "of": {"nucleus": "197Au"}, "method": {"name": "r²SCAN", "program": "dft", "known_error": "Those of linear gold(I) were 11 to 38% too small, and those of square-planar gold(III) up to 1.9 mm/s off, most of all where the measured one is near zero."}, "notes": ["Spin–orbit coupling is left out, which can move the gradients at and beside Au and Sn. In our tests it moved some heavy elements' by next to nothing, and Bi's in Bi₂Se₃ by over half.", "The line was fitted to shifts from −1.47 to +2.45 mm/s, so one outside that range may be further off."], "values": {"sites": {"Au": {"isomer_shift_mm_per_s": null, "quadrupole_splitting_mm_per_s": -1.08, "Vzz_1e21_V_per_m2": -10.2, "asymmetry": 0.05, "Vzz_axis": "at 33° to its shortest bond (to Si)"}}}, "structure": {"cell": {"a": 4.413, "b": 7.042, "c": 14.958}, "sites": [["Y", "2a", 0, 0, 0], ["Y", "4j", 0.5, 0, 0.3792], ["Au", "8l", 0, 0.3004, 0.3501], ["Sn", "4i", 0, 0, 0.2204], ["Si", "4h", 0, 0.1705, 0.5]], "relaxed_in": "r²SCAN", "starting_structure": "a calculated one from the Open Quantum Materials Database"}, "ground_state": {"method": "r²SCAN", "program": "dft", "energy_above_hull_meV_per_atom": 39, "magnetic_order": "none"}, "notes_on_the_results": {"notes": ["The parameters are for atoms at rest. Velocities are for the γ ray of 77.3 keV. The splitting has the sign of eQVzz, for the ground level's tabulated quadrupole moment Q of +547 mb (Stone, IAEA, INDC(NDS)-0833, 2021).", "At Au the isomer shift comes out as +2.96 mm/s.", "By Löwdin's projections in the DFT code, Au's d orbitals hold 9.61 electrons, and dxy + dx²−y² − (dxz + dyz)/2 − dz² is +0.04, with z along the axis of Vzz. These counts move charge from anions to cations, so they compare only between sites with like neighbours, and to about 0.03 electron. A positive imbalance makes Vzz more positive, but uneven p orbitals, which aren't counted, often outweigh it.", "The isomer shift is against a source in Pt, from the density at the nucleus by a straight line that is fitted to the measured shifts of 12 sites. It misses those by nearly a fifth of their range, so the shift isn't given as a value."]}, "run_times": {"this_property": ["r²SCAN single point with electric field gradients (11 atoms, 960 k-points): 2.3 min on 4 vCPUs (Intel Xeon).", "r²SCAN single point with electric field gradients on a coarser k-mesh as a check (11 atoms, 432 k-points): 38 s on 4 vCPUs (Intel Xeon).", "r²SCAN single point (11 atoms, 432 k-points): 14 s on 16 vCPUs (AMD EPYC).", "Together these used 16 vCPU-minutes."]}}